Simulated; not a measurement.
{"formula": "BaPa2N4", "space_group": "Fd-3m", "property": "electric field gradients and quadrupole couplings", "method": {"name": "r²SCAN", "program": "dft", "known_error": "In our tests on 74 crystals, 83 quadrupole couplings of various elements lay typically 10% from the measured ones, and within 25% four times in five, though small ones can be far off."}, "notes": ["The gradients are for atoms at rest. Vzz is the tensor's principal value of largest size. A coupling is the size of eQVzz/h, for the isotope's tabulated quadrupole moment Q (Stone, IAEA, INDC(NDS)-0833, 2021). The gradients are calculated with harder PAW data than usual, which can change the gradients at elements other than Pa by about a tenth.", "Spin–orbit coupling is left out, which can move the gradients at and beside Pa. In our tests it moved some heavy elements' by next to nothing, and Bi's in Bi₂Se₃ by over half.", "The remaining notes are on the crystal's structure and ground state.", "Few compounds of Pa have been made, so a missing competing phase is likelier than usual.", "The gap in r²SCAN is typically 20 to 30% too narrow, by our tests.", "With spin–orbit coupling a gap in r²SCAN is usually too narrow, so it needn't be nearer the real one than the gap without."], "values": {"sites": {"Ba": {"Vzz_1e21_V_per_m2": 0.0}, "Pa": {"Vzz_1e21_V_per_m2": -79.4, "asymmetry": 0.0, "Vzz_axis": "along ⟨111⟩"}, "N": {"Vzz_1e21_V_per_m2": -0.147, "asymmetry": 0.0, "isotope": "14N", "quadrupole_coupling_size_MHz": 0.073, "highest_NQR_line_MHz": 0.055}}}, "structure": {"origin_choice": 2, "cell": {"a": 10.177}, "sites": [["Ba", "8a", 0.125, 0.125, 0.125], ["Pa", "16d", 0.5, 0.5, 0.5], ["N", "32e", 0.276, 0.276, 0.276]], "relaxed_in": "r²SCAN", "starting_structure": "a calculated one from the Open Quantum Materials Database"}, "ground_state": {"method": "r²SCAN", "program": "dft", "energy_above_hull_meV_per_atom": 0, "magnetic_order": "none"}, "notes_on_the_results": {"notes": ["Among the atoms of Pa, Vzz lies along 4 different directions."]}, "run_times": {"this_property": ["r²SCAN single point with electric field gradients (14 atoms, 6×6×6 k-mesh, 800 eV cutoff): 62 s on 4 vCPUs (Intel Xeon)."]}}